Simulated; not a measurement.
{"formula": "Tl2VTe3O12", "space_group": "R-3m", "property": "band gap", "method": {"name": "HSE06, without phonons or spin–orbit coupling, but for the values that name the coupling", "program": "dft", "known_error": "In our tests on seven magnetic oxides of Ti or V, HSE06's gap was 0.9 to 2.2 eV wider than the measured one."}, "notes": ["Whether the gap is direct is judged in the zone of the magnetic cell, which is twice as large as the crystal's primitive cell and folds its bands.", "Excitations within a partly filled d shell can absorb light far below this gap.", "That is with the moments along c, and is only an estimate, since a magnet's band edges may be other states in the two methods.", "The remaining notes are on the crystal's structure and ground state.", "r²SCAN can choose the wrong magnetic order, or give one to a crystal that really has none."], "caution": "The crystal's structure or ground state is in some doubt; see the notes after the results.", "structure": {"cell": {"a": 7.181, "c": 17.149}, "sites": [["Tl", "6c", 0, 0, 0.3648], ["V", "3a", 0, 0, 0], ["Te", "9d", 0.5, 0, 0.5], ["O", "18h", 0.1288, 0.8712, 0.9396], ["O", "18h", 0.131, 0.869, 0.1933]], "relaxed_in": "r²SCAN", "starting_structure": "a guess, made by putting other elements into another crystal's structure, and relaxing or resizing it with learned potentials"}, "values": {"band_gap_eV": 2.51, "gap_type": "indirect", "least_direct_gap_eV": 2.63, "band_gap_with_spin_orbit_eV": 2.51, "sizes_of_the_largest_moments_within_atomic_spheres_μB": {"V": 0.77}}, "ground_state": {"method": "r²SCAN", "program": "dft", "energy_above_hull_meV_per_atom": 2, "band_gap_eV": 0.69, "band_gap_with_spin_orbit_eV": 0.69, "magnetic_order": "antiferromagnetic"}, "notes_on_the_results": {"notes": ["Spin–orbit coupling doesn't change the gap in r²SCAN on this structure, and so is taken not to change HSE06's.", "The coupling changes the ground state's gap by at most a third, and on average narrows its direct gaps by under a third of the least one, so the bands are taken not to be inverted by it.", "The remaining notes are on the crystal's structure and ground state.", "The ground state's band edges weren't searched for again with spin–orbit coupling, so its gap with that may be too wide."]}, "run_times": {"this_property": ["HSE06 single point with band energies (36 atoms, 16 k-points, bands at 2 k-points, spin-polarised): 50 s on 32 vCPUs (Intel Xeon)."]}}